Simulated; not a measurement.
{"formula": "Ag2Au4Ga3", "space_group": "Cmce", "property": "plasma frequency and Fermi velocity", "method": {"name": "r²SCAN", "program": "The DFT code and BoltzTraP2 26.3.1", "known_error": "In our tests on 28 metals, its plasma frequencies missed the measured ones by 13% in the median and were mostly too high, most of all in the magnets Fe and FeSn, at 1.7 and 2.6 times the measured."}, "notes": ["BoltzTraP2 interpolated the bands from 5348 irreducible k-points. The sums over the Fermi surface are at 300 K, without spin–orbit coupling. The plasma frequency is Drude's, unscreened. All electrons are taken to have one mean free path λ, which isn't calculated. Correlations that make electrons heavier are left out."], "values": {"plasma_frequency_eV": 5.28, "rms_fermi_velocity_1e5_m_per_s": 7.73, "resistivity_times_mean_free_path_1e-16_ohm_m2": 14.4, "lowest_plasma_frequency_eV": 4.92, "highest_plasma_frequency_eV": 5.68, "resistivity_times_mean_free_path_along_best_axis_1e-16_ohm_m2": 12.7, "resistivity_times_mean_free_path_along_worst_axis_1e-16_ohm_m2": 15.8}, "structure": {"cell": {"a": 5.682, "b": 16.121, "c": 7.126}, "sites": [["Ag", "8f", 0, 0.0768, 0.3802], ["Au", "8e", 0.25, 0.4243, 0.25], ["Au", "8f", 0, 0.1685, 0.0346], ["Ga", "4a", 0, 0, 0], ["Ga", "8e", 0.25, 0.2581, 0.25]], "relaxed_in": "r²SCAN", "starting_structure": "a calculated one from the Alexandria database"}, "ground_state": {"method": "r²SCAN", "program": "dft", "energy_above_hull_meV_per_atom": 58, "magnetic_order": "none"}, "notes_on_the_results": {"notes": ["The plasma frequency is 5.68 eV along b, 5.20 along c and 4.92 along a, with a root mean square of 5.28. On their own k-mesh, these sums have 0.32 states per eV and atom at the Fermi level.", "The resistivity times λ is 12.7 × 10⁻¹⁶ Ω m² along b, 15.2 along c and 15.8 along a, with a harmonic mean of 14.4."]}, "run_times": {"this_property": ["r²SCAN single point with band energies, 21 runs (18 atoms, 144 k-points): from 17 s (bands at 50 k-points) to 2.1 min (bands at 668 k-points) on 16 vCPUs, summing to 27 min.", "BoltzTraP2, band interpolation and Boltzmann transport, 5 runs (18 atoms, 7 bands): from 6 s (50 irreducible k-points) to 28 s (1,994 irreducible k-points) on 4 vCPUs (Intel Xeon), summing to 60 s.", "BoltzTraP2, band interpolation and Boltzmann transport (18 atoms, 7 bands, 5,348 irreducible k-points): 93 s on 32 vCPUs (AMD EPYC).", "Together these used 8.2 vCPU-hours."]}}